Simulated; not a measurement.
{"formula": "YSi2", "space_group": "P6/mmm", "property": "dilute substitutional solute", "of": {"solute": "Ta"}, "method": {"name": "r²SCAN supercell, relaxed in a fixed cell and corrected for its strain", "program": "dft", "known_error": "In pure non-magnetic metals, plain r²SCAN missed 22 measured heats of solution by 0.13 eV on average and up to 0.5, 32 changes of volume by 0.6 Å³ and up to 3.8, with transition metals' the worst, and 18 bindings with a vacancy by 0.07 eV and up to 0.2, and all three heats at saturation were 0.3 to 0.7 eV too high; no compound was checked."}, "notes": ["One atom of Ta took the place of one of Si or Y in a supercell of 48 atoms that repeats every 10.7 Å, and the atoms were relaxed in the fixed cell. Each of two unlike sites was calculated.", "No site between the atoms was calculated. Each relaxation kept its starting symmetry, so a lower form with less would have been missed. Zero-point motion and the entropy of vibrations are left out.", "Only the kinds of vacancy beside the solute were calculated, and the host's commonest may be another.", "The remaining notes are on the crystal's structure and ground state.", "A real form can lie above another if it is made at high pressure or temperature. DFT can also misrank two forms, as r²SCAN puts rutile above anatase, and hcp Co above bcc."], "caution": "Some of these results are doubtful; see the notes after them.", "values": {"replaces": "Si", "heat_of_solution_from_its_element_eV": 1.0, "chemical_potential_of_the_replaced_atom_for_that_heat_from_its_element_eV": 0.0, "heat_of_solution_at_saturation_eV": 2.38, "change_of_volume_Å3_per_solute_atom": 11.8, "strongest_binding_with_a_neighbouring_vacancy_eV": -0.04, "that_vacancy_is_of": "Si"}, "structure": {"cell": {"a": 4.066, "c": 4.002}, "sites": [["Y", "1a", 0, 0, 0], ["Si", "2d", "1/3", "2/3", 0.5]], "relaxed_in": "r²SCAN", "starting_structure": "a calculated one from the Materials Project"}, "ground_state": {"method": "r²SCAN", "program": "dft", "energy_above_hull_meV_per_atom": 96, "magnetic_order": "none"}, "notes_on_the_results": {"notes": ["Its heat of solution on Si is 1.00 eV, counted from bcc Ta (space group Im-3m). That is for the growth of the host that favours the solute most, with a chemical potential, counted from the element at 0 K, of 0.00 eV for Si, in equilibrium with solid Y₃Si₅ from our own calculations. It would be 1.53 eV on Y, in the growth that favours each. At saturation the heat on Si is 2.38 eV, with chemical potentials, counted from the elements at 0 K, of −1.38 eV for Ta and 0.00 eV for Si, in equilibrium with solid Y₃Si₅ from our own calculations and solid TaSi₂ from the Materials Project. That heat depends on how stable solid Y₃Si₅ really is, for which only a predicted structure was used. The higher that is, the less dissolves. The host lies 96 meV per atom above its competing phases, which set the chemical potentials. Its own atoms' are on average that much higher, and one element's may be several times that, which would shift the heats.", "Relaxing moves the nearest atoms: 3 Si by 0.06 Å outwards on average. By the cell's stress and the host's bulk modulus, each atom of Ta would swell the crystal by 11.8 Å³, or 62% of a mean atom's volume. For the fixed cell's strain, 0.03 eV has been taken off its energy there. For so large a misfit, larger cells changed the heats by up to 0.2 eV in our tests. The Ta has next to no moment.", "Its binding energy with a vacancy of Si at 2.35 Å is −0.04 eV, so they repel. There the Ta, which is on Si, moves 1.16 Å towards the empty site, which is 49% of the way. That is counted from the solute and the vacancy in cells of their own, with every cell corrected for its strain.", "The remaining notes are on the crystal's structure and ground state.", "Another structure of this formula, one from the Materials Project in space group I4_1/amd, lies 17 meV per atom below the crystal."]}, "run_times": {"this_property": ["Choice of a supercell: 3 s on 16 vCPUs (AMD EPYC).", "r²SCAN single point, 3 runs (3 atoms, 3,072 k-points): 8 to 15 s each on 4 vCPUs (AMD EPYC), summing to 38 s.", "r²SCAN single point, 8 runs: from 36 s (48 atoms, 16 k-points, spin-polarised) to 3.4 min (48 atoms, 192 k-points) on 16 vCPUs (AMD EPYC), summing to 12 min.", "r²SCAN relaxation in a fixed cell, 8 runs (16 k-points): from 18 s (48 atoms, 5 steps) to 58 s (47 atoms, 10 steps) on 16 vCPUs (AMD EPYC), summing to 4.1 min.", "Together these used 4.4 vCPU-hours.", "Its runs, timed or not, include those on the perfect crystal, but not any shared ones behind its elements' energies and its competing phases."]}}